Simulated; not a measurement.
{"formula": "Ir4Zn", "space_group": "I4/m", "property": "electric field gradients and quadrupole couplings", "method": {"name": "r²SCAN", "program": "dft", "known_error": "These runs use's own PAW data, which differ from the ground state's."}, "notes": ["The gradients are for atoms at rest. Vzz is the tensor's principal value of largest size. A coupling is the size of eQVzz/h, for the isotope's tabulated quadrupole moment Q (Stone, IAEA, INDC(NDS)-0833, 2021).", "Spin–orbit coupling is left out, which can move the gradients at and beside Ir. In our tests it moved some heavy elements' by next to nothing, and Bi's in Bi₂Se₃ by over half."], "caution": "Some of these results are doubtful; see the notes after them.", "structure": {"cell": {"a": 6.039, "c": 3.851}, "sites": [["Ir", "8h", 0.1958, 0.3966, 0], ["Zn", "2a", 0, 0, 0]], "relaxed_in": "r²SCAN", "starting_structure": "a calculated one from the Alexandria database"}, "values": {"sites": {"Ir": {"Vzz_1e21_V_per_m2": 7.37, "asymmetry": 0.75, "Vzz_axis": "at right angles to c", "isotope": "191Ir", "quadrupole_coupling_size_MHz": 145, "highest_NQR_line_MHz": 79.2}, "Zn": {"Vzz_1e21_V_per_m2": 0.91, "asymmetry": 0.0, "isotope": "67Zn", "quadrupole_coupling_size_MHz": 2.69, "highest_NQR_line_MHz": 0.807}}}, "ground_state": {"method": "r²SCAN", "program": "dft", "energy_above_hull_meV_per_atom": 29, "magnetic_order": "none"}, "notes_on_the_results": {"notes": ["By Löwdin's projections in the DFT code, Ir's d orbitals hold 7.98 electrons, and dxy + dx²−y² − (dxz + dyz)/2 − dz² is −0.06, with z along the axis of Vzz. These counts move charge from anions to cations, so they compare only between sites with like neighbours, and to about 0.03 electron. A positive imbalance makes Vzz more positive, but uneven p orbitals, which aren't counted, often outweigh it.", "The gradient at Ir is less sure than the known error says.", "At Zn, a coarser mesh of k-points may change the gradient by up to a quarter, or by 0.04 × 10²¹ V/m² where it is small."]}, "run_times": {"this_property": ["r²SCAN single point with electric field gradients (5 atoms, 5,625 k-points): 54 s on 4 vCPUs (Intel Xeon).", "r²SCAN single point with electric field gradients on a coarser k-mesh as a check (5 atoms, 2,916 k-points): 18 s on 4 vCPUs (Intel Xeon).", "r²SCAN single point (5 atoms, 1,215 k-points): 14 s on 4 vCPUs (AMD EPYC).", "Together these used 5.7 vCPU-minutes."]}}